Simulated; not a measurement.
{"formula": "SnVSe2", "space_group": "R-3m", "property": "magnetic ground state among collinear orders", "method": {"name": "r²SCAN", "program": "dft", "known_error": "On metals of V to Ni other than oxides and halides in our tests, it told rightly whether a magnet has a net moment or is an antiferromagnet in 82 of 96, made strong magnets' net moments 14% too large on average, and gave moments to 13 of 22 that have no magnetic order. Its competing phases and elements may have used any of our builds. Put on one zero, their energies agreed within 0.13 meV per atom in nine of ten, but about one magnetic run in fifty ended in another state."}, "notes": ["The moments are spins alone, and a site's is that within a sphere whose radius is about 0.4 of its atom's shortest bond.", "The values with spin–orbit coupling rest on a further run, with no atom moved and the spins started along c. All the others leave it out.", "Plain r²SCAN's moments in the antiferromagnetic metals that we tested were about right where the measured ones are large, but 1 to 2 μB too high where those are about 2 μB or less. Plain r²SCAN also gives moments, small or large, to many metals that have no magnetic order.", "Without a U, r²SCAN can turn an insulating sulfide or selenide with moments into a metal, as r²SCAN did GaV₄S₈ in our tests, though most such metals had no gap in HSE06 either."], "caution": "Some of these results are doubtful; see the notes after them.", "values": {"magnetic_order": "antiferromagnetic", "kind_of_order_is_decided_in_this_method": true, "net_moment_μB_per_formula_unit": 0.0, "site_moments_μB": {"V": [1.6, -1.6], "Se": [0.03, -0.03]}, "with_spin_orbit": {"sizes_of_spin_moments_μB": {"V": 1.6}}, "without_it_on_the_same_k_points": {"sizes_of_spin_moments_μB": {"V": 1.6}}, "list_of_orders": [{"order": "spins opposed in none of the V–V pairs at 3.44 Å, all at 3.51 Å and all at 9.06 Å", "energy_meV_per_magnetic_atom": -32}, {"order": "the ground state's order (spins opposed in none of the V–V pairs at 3.44 Å, all at 3.51 Å and none at 9.06 Å)", "energy_meV_per_magnetic_atom": -30}, {"order": "spins opposed in all of the V–V pairs at 3.44 Å, half at 3.51 Å and none at 9.06 Å", "energy_meV_per_magnetic_atom": -7.3}, {"order": "parallel spins", "energy_meV_per_magnetic_atom": 0}]}, "structure": {"cell": {"a": 3.488, "c": 26.62}, "sites": [["Sn", "3a", 0, 0, 0], ["V", "3b", 0, 0, 0.5], ["Se", "6c", 0, 0, 0.1099]], "relaxed_in": "r²SCAN", "starting_structure": "a calculated one from the Alexandria database"}, "ground_state": {"method": "r²SCAN", "program": "dft", "energy_above_hull_meV_per_atom": 140}, "notes_on_the_results": {"notes": ["By their coarse meshes of k-points, the list's energies can be several meV off.", "Another structure of this formula, one from Alexandria in space group P-6m2, lies 6 meV per atom below the crystal.", "Spins are opposed in 2/3 of the V–V pairs at 3.49 Å. The spins form alternating (012) layers, 2.9 Å apart.", "This is the lowest state found from 18 collinear starts. The list's distances and energies, per V, are from rougher runs with fewer k-points, on one structure close to the final one. With the two compared states relaxed and with the full k-points, this state lies 6.7 meV per V below parallel spins. The order that is lowest in the list ends 4.2 meV per V above this one. The list leaves out further states, from +7.9 up.", "The starting structure's symmetry leaves electrons in a partly filled degenerate level, so strains that split it were tried too, and led to this state. Parallel spins weren't found with the same distortion, so the small difference between the two may hold more than a coupling of the spins.", "A distortion to a lower symmetry strains the crystal by up to 2.0% and shifts atoms by up to 0.03 Å, which is averaged out in the structure that is given. Before that averaging, V has 6 Se (4 at 2.51 and 2 at 2.54 Å)."]}}